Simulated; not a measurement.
{"material": "amorphous In₄₃Ge₂₂Sn₁₉Si₁₆ oxide", "nominal_atomic_percent": {"Ge": 7.9, "In": 15.44, "O": 64.09, "Si": 5.75, "Sn": 6.82}, "how_its_cells_were_made": "The learned potential PET-MAD-S 1.6 cooled 6 melts of about 103 atoms (starting temperature 3000 to 3600 K) at 66 to 78 K/ps, with its pressure corrected to DFT's, to 45% of their starting temperature, and then to 300 K in a few ps. VASP, in r²SCAN+rVV10 without spin, then relaxed each glass's atoms and volume at 0 K. Springs kept the hot anions from pairing. So fast a quench leaves more disorder than a real glass has, and the composition may really crystallise or unmix.", "cell": "Number 5 of 6. One cell's values scatter about the glass's.", "atoms_in_the_cell": {"Ge": 8, "In": 16, "O": 66, "Si": 6, "Sn": 7}, "structure": {"method": "A learned potential's quench, last relaxed in r²SCAN+rVV10 by our DFT code.", "cubic_cell_side_angstrom": 11.007, "positions_angstrom": {"Ge": [[9.14, 3.19, 3.3], [4.45, 2.32, 5.49], [5.33, 10.96, 0.3], [1.93, 8.25, 8.44], [1.62, 9.74, 3.81], [1.96, 1.95, 7.5], [10.67, 3.78, 11.0], [4.27, 4.01, 2.63]], "In": [[9.86, 6.26, 2.02], [6.97, 9.42, 6.15], [4.7, 6.84, 6.24], [5.11, 8.69, 9.3], [7.94, 8.59, 0.64], [2.97, 2.78, 10.9], [2.48, 5.93, 10.69], [1.95, 6.59, 2.99], [1.07, 2.26, 4.13], [9.65, 10.04, 9.18], [0.34, 8.61, 0.64], [0.34, 10.24, 6.51], [8.63, 1.44, 6.53], [10.61, 6.29, 8.26], [9.42, 1.0, 1.18], [6.65, 3.55, 0.93]], "O": [[3.12, 5.24, 2.0], [0.26, 8.43, 7.77], [4.41, 6.75, 9.95], [8.38, 0.23, 10.39], [10.04, 4.28, 1.6], [5.99, 1.32, 10.41], [8.21, 2.45, 4.72], [5.8, 5.0, 2.31], [6.41, 7.61, 7.16], [2.8, 2.71, 2.9], [5.01, 9.01, 5.25], [8.38, 10.43, 2.03], [8.45, 8.94, 7.75], [6.97, 7.77, 9.69], [3.92, 4.35, 9.91], [10.69, 3.82, 4.49], [8.53, 6.3, 8.24], [1.6, 5.39, 5.41], [6.17, 5.79, 5.09], [7.86, 6.69, 1.57], [3.53, 8.22, 7.61], [0.22, 10.52, 10.76], [5.47, 10.12, 7.6], [8.29, 4.81, 3.76], [9.63, 8.31, 10.37], [0.88, 6.59, 0.97], [9.81, 8.35, 2.12], [1.58, 6.48, 8.82], [2.1, 10.25, 8.06], [2.08, 8.67, 10.19], [10.3, 1.82, 3.02], [10.55, 2.08, 10.89], [1.0, 1.34, 6.13], [7.38, 0.96, 8.05], [6.13, 9.45, 0.19], [8.05, 2.53, 1.97], [1.62, 3.69, 7.57], [3.68, 5.31, 7.01], [0.01, 6.33, 3.77], [2.18, 9.64, 5.52], [10.19, 5.79, 6.33], [8.28, 3.66, 7.06], [5.13, 3.3, 4.07], [1.99, 1.65, 9.25], [1.39, 4.11, 10.88], [2.9, 3.24, 5.45], [5.84, 2.75, 6.42], [5.57, 7.97, 2.79], [1.64, 0.4, 3.27], [6.55, 5.02, 10.51], [3.5, 7.27, 4.29], [5.99, 5.14, 8.19], [1.43, 8.58, 2.54], [9.87, 4.75, 9.7], [8.34, 10.66, 5.26], [4.65, 2.98, 1.21], [10.88, 9.75, 4.5], [4.21, 0.73, 4.73], [7.88, 2.83, 9.98], [10.1, 0.36, 7.66], [3.52, 9.71, 3.17], [4.1, 10.4, 10.11], [2.77, 0.87, 0.73], [7.85, 8.06, 4.38], [5.32, 0.41, 1.96], [3.61, 1.36, 7.08]], "Si": [[10.99, 5.33, 5.06], [5.19, 5.33, 9.6], [7.63, 7.63, 8.25], [2.48, 4.49, 6.43], [7.42, 1.3, 9.59], [4.44, 8.52, 3.77]], "Sn": [[2.11, 10.81, 10.11], [3.57, 0.81, 2.71], [3.78, 10.31, 6.6], [7.85, 4.48, 8.84], [7.04, 3.99, 5.41], [9.04, 9.5, 3.67], [6.85, 6.48, 3.28]]}}, "density": {"method": "The volume that VASP's r²SCAN+rVV10 gave after the learned potential's quench.", "known_error": "It was 4% from the measured density (root mean square) in 45 oxide glasses and dense films.", "g_per_cm3": 5.57}, "thermal_conductivity": {"method": "Calculated by the harmonic theory of Allen and Feldman, in r²SCAN+rVV10 without spin, by our plane-wave PAW DFT code. That relaxed the cell's atoms again at its volume, to 0.003 eV/Å, and found its force constants by perturbation theory, at 500 eV and Γ. They were interpolated to 4×4×4 wavevectors, with the long-ranged forces of the Born charges. A mode's diffusivity sums its couplings to the others by the heat flux, and we gave that sum's delta function a Gaussian's standard deviation of 1.1 meV, which is four spacings of the lower half of the modes. The modes have Bose–Einstein statistics, and the structure is frozen at every temperature. Anharmonicity, the long free paths of sound waves, any electrons' heat and a film's interfaces are left out.", "known_error": "It usually reads low, and it failed its check on films. For about 55 bulk oxide glasses at room temperature, it gave a median 0.8 of the measured value, and 0.65 to 1.1 for eight in ten. About a quarter of those were measured as diffusivities, which we multiplied by our own heat capacities. For 19 oxide and nitride films the median was 0.8 too, but that range was 0.5 to 1.6, and it predicted the changes between one laboratory's films no better than assuming none. In–Zn and In–Ga–Zn oxides read 0.45 to 0.75, and no oxide of Hf or Zr could be checked. Other temperatures are nearly unchecked, and the cold values can be much lower still, as Si₃N₄'s was at 100 K.", "at_300_k_w_per_m_k": 0.67, "along_x_y_and_z_at_300_k_w_per_m_k": [0.691, 0.71, 0.611], "by_temperature_w_per_m_k": {"100 K": 0.387, "150 K": 0.502, "200 K": 0.579, "250 K": 0.633, "300 K": 0.67, "400 K": 0.717, "500 K": 0.742, "600 K": 0.758}}, "dielectric_response": {"method": "Perturbation theory in r²SCAN+rVV10 by our DFT code, on a shifted 2×2×2 mesh, with the ions' part from the harmonic modes at Γ. One soft mode can dominate that part in a cell.", "known_error": "These weren't themselves checked against measurements. In 356 oxide cells both constants were a median 2% above those of a method in VASP, whose static constant erred by about 25% against measured oxides. That one was 1.6 to 1.8 times too high for five of nine films with much La or Zr, and only 0.4 to 0.6 of the four highest measured constants, those of Nb₂O₅, SrTa₂O₆, LaLuO₃ and a bismuth borate.", "electronic_dielectric_constant": 3.71, "static_dielectric_constant": 12.5, "mean_born_charges_e": {"Ge": 3.54, "In": 3.31, "O": -1.95, "Si": 3.23, "Sn": 4.04}}, "run_times": ["r²SCAN+rVV10 relaxation, perturbation theory with a field and Allen–Feldman sums in our DFT code (103 atoms): 581 s on 16 vCPUs (AMD EPYC)."]}